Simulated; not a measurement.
{"series": "Ions by the loss of L from Mo(CO)2L (L neutral), in the gas", "what_changes": "the ligand L", "about": "These values are gathered from the members' own records, and the series may have further members that aren't given here. A pair of members is compared in the methods that have both. The methods disagree on it if two put it in opposite orders, each by more than any stated margin, and it's otherwise too close to tell if one is within that margin. Signs are counted likewise. A percentage is null where the mean size is within the margin. Agreement between methods doesn't show that they're right.", "quantities": [{"quantity": "the threshold at 0 K of dissociative ionisation, in eV", "methods_and_checks": ["A threshold is the least energy that an electron has to bring for the parts at rest, with no barrier or resonance calculated, and a negative one means that the step gives out energy. Single points in PySCF, in a triple-zeta basis with diffuse functions (quadruple zeta for CCSD(T)), on ωB97X-D3(BJ) structures, with a shared spin–orbit shift and, unless the value is vertical, zero-point energy. A member may never have been made. Each ion has the lowest form that any start reached. Other isomers weren't searched for, and may lie lower. The check that follows covers only the members that are marked as within it. On 16 measured thresholds of dissociative ionisation (of halomethanes, three hydrides and three carbonyls), ωB97M-V is off by a mean of 0.25 eV (2.1%), which passes the limit of 3% that was set beforehand, as do its trends."], "members": [{"member": "e⁻ + Mo(C6H6)(CO)2 → Mo(CO)2⁺ + C6H6 + 2 e⁻ (L = C6H6, benzene)", "note": "ωB97M-V lies 0.38 eV outside the other functionals' range for this value, so the main value is unsure. In smaller compounds of transition metals where it did so, CCSD(T) usually lay towards the others.", "ωB97M-V": 9.58, "PBE0-D3(BJ)": 9.97, "r²SCAN-D4": 10.16, "B2GP-PLYP-D3(BJ)": 10.41}, {"member": "e⁻ + Mo(PhEt)(CO)2 → Mo(CO)2⁺ + PhEt + 2 e⁻ (L = PhEt, ethylbenzene)", "note": "ωB97M-V lies 0.37 eV outside the other functionals' range for this value, so the main value is unsure. In smaller compounds of transition metals where it did so, CCSD(T) usually lay towards the others.", "ωB97M-V": 9.7, "PBE0-D3(BJ)": 10.07, "r²SCAN-D4": 10.26, "B2GP-PLYP-D3(BJ)": 10.55}, {"member": "e⁻ + Mo(cod)(CO)2 → Mo(CO)2⁺ + cod + 2 e⁻ (L = cod, 1,5-cyclooctadiene)", "note": "ωB97M-V lies 0.59 eV outside the other functionals' range for this value, so the main value is unsure. In smaller compounds of transition metals where it did so, CCSD(T) usually lay towards the others.", "ωB97M-V": 9.48, "PBE0-D3(BJ)": 10.07, "r²SCAN-D4": 10.29, "B2GP-PLYP-D3(BJ)": 10.43}, {"member": "e⁻ + Mo(C4H6)(CO)2 → Mo(CO)2⁺ + 1,3-C4H6 + 2 e⁻ (L = C4H6, butadiene)", "note": "ωB97M-V is 0.35 eV from CCSD(T) for this value, so the main value is unsure. CCSD(T) is unsure, since its triples move it by 1.18 eV for this value.", "ωB97M-V": 9.59, "PBE0-D3(BJ)": 10.11, "r²SCAN-D4": 10.33, "B2GP-PLYP-D3(BJ)": 10.38, "CCSD(T)": 9.94}, {"member": "e⁻ + Mo(C2H4)(CO)2 → Mo(CO)2⁺ + C2H4 + 2 e⁻ (L = C2H4, ethylene)", "note": "CCSD(T) is unsure, since its triples move it by 1.07 eV for this value.", "ωB97M-V": 8.49, "PBE0-D3(BJ)": 9.06, "r²SCAN-D4": 9.31, "B2GP-PLYP-D3(BJ)": 9.22, "CCSD(T)": 8.79}, {"member": "e⁻ + Mo(CO)3 → Mo(CO)2⁺ + CO + 2 e⁻ (L = CO, carbonyl)", "note": "ωB97M-V is 0.38 eV from CCSD(T) for this value, so the main value is unsure. CCSD(T) is unsure, since its triples move it by 1.11 eV for this value.", "ωB97M-V": 8.99, "PBE0-D3(BJ)": 9.77, "r²SCAN-D4": 10.12, "B2GP-PLYP-D3(BJ)": 9.89, "CCSD(T)": 9.37}, {"member": "e⁻ + Mo(CO)2(NO) → Mo(CO)2⁺ + NO + 2 e⁻ (L = NO, nitrosyl)", "note": "ωB97M-V is 0.59 eV from CCSD(T) for this value, so the main value is unsure. CCSD(T) is unsure, since its triples move it by 1.34 eV for this value. Its own record has more doubts.", "ωB97M-V": 9.07, "PBE0-D3(BJ)": 9.9, "r²SCAN-D4": 10.5, "B2GP-PLYP-D3(BJ)": 9.7, "CCSD(T)": 9.66}, {"member": "e⁻ + Mo(CO)2(N2) → Mo(CO)2⁺ + N2 + 2 e⁻ (L = N2, dinitrogen)", "note": "CCSD(T) is unsure, since its triples move it by 1.06 eV for this value.", "ωB97M-V": 7.75, "PBE0-D3(BJ)": 8.46, "r²SCAN-D4": 8.83, "B2GP-PLYP-D3(BJ)": 8.59, "CCSD(T)": 8.07}, {"member": "e⁻ + Mo(CO)2(CNMe) → Mo(CO)2⁺ + CNMe + 2 e⁻ (L = CNMe, methyl isocyanide)", "note": "ωB97M-V is 0.44 eV from CCSD(T) for this value, so the main value is unsure. CCSD(T) is unsure, since its triples move it by 1.12 eV for this value.", "ωB97M-V": 8.92, "PBE0-D3(BJ)": 9.7, "r²SCAN-D4": 10.01, "B2GP-PLYP-D3(BJ)": 9.88, "CCSD(T)": 9.36}, {"member": "e⁻ + Mo(CO)2(PF3) → Mo(CO)2⁺ + PF3 + 2 e⁻ (L = PF3, trifluorophosphine)", "note": "ωB97M-V lies 0.63 eV outside the other functionals' range for this value, so the main value is unsure. In smaller compounds of transition metals where it did so, CCSD(T) usually lay towards the others.", "ωB97M-V": 8.94, "PBE0-D3(BJ)": 9.57, "r²SCAN-D4": 9.85, "B2GP-PLYP-D3(BJ)": 9.81}, {"member": "e⁻ + Mo(CO)2(PH3) → Mo(CO)2⁺ + PH3 + 2 e⁻ (L = PH3, phosphine)", "note": "ωB97M-V is 0.41 eV from CCSD(T) for this value, so the main value is unsure. CCSD(T) is unsure, since its triples move it by 1.06 eV for this value.", "ωB97M-V": 8.38, "PBE0-D3(BJ)": 9.03, "r²SCAN-D4": 9.25, "B2GP-PLYP-D3(BJ)": 9.31, "CCSD(T)": 8.79}, {"member": "e⁻ + Mo(CO)2(PMe3) → Mo(CO)2⁺ + PMe3 + 2 e⁻ (L = PMe3, trimethylphosphine)", "note": "ωB97M-V lies 0.68 eV outside the other functionals' range for this value, so the main value is unsure. In smaller compounds of transition metals where it did so, CCSD(T) usually lay towards the others.", "ωB97M-V": 8.91, "PBE0-D3(BJ)": 9.59, "r²SCAN-D4": 9.82, "B2GP-PLYP-D3(BJ)": 9.95}, {"member": "e⁻ + Mo(CO)2(NH3) → Mo(CO)2⁺ + NH3 + 2 e⁻ (L = NH3, ammine)", "note": "CCSD(T) is unsure, since its triples move it by 0.97 eV for this value. The triplet of Mo(CO)2(NH3) lies too close to its singlet to be sure of its spin.", "ωB97M-V": 7.84, "PBE0-D3(BJ)": 8.31, "r²SCAN-D4": 8.53, "B2GP-PLYP-D3(BJ)": 8.58, "CCSD(T)": 8.19}], "agreement": {"margin": 0.05, "all methods": {"on_each_member's_sign": {"agree": 13, "disagree": 0}, "on_each_pair's_order": {"agree": 56, "disagree": 14, "too_close_to_tell": 8}}, "PBE0-D3(BJ) against ωB97M-V": {"on_each_member's_sign": {"agree": 13, "disagree": 0}, "on_each_pair's_order": {"agree": 67, "disagree": 2, "too_close_to_tell": 9}, "mean_difference": 0.613, "mean_absolute_difference_as_percent_of_the_mean_size": 6.9, "mean_absolute_difference_in_changes_between_members_as_percent_of_their_mean_size": 23.8}, "r²SCAN-D4 against ωB97M-V": {"on_each_member's_sign": {"agree": 13, "disagree": 0}, "on_each_pair's_order": {"agree": 63, "disagree": 7, "too_close_to_tell": 8}, "mean_difference": 0.894, "mean_absolute_difference_as_percent_of_the_mean_size": 10.0, "mean_absolute_difference_in_changes_between_members_as_percent_of_their_mean_size": 38.0}, "B2GP-PLYP-D3(BJ) against ωB97M-V": {"on_each_member's_sign": {"agree": 13, "disagree": 0}, "on_each_pair's_order": {"agree": 63, "disagree": 6, "too_close_to_tell": 9}, "mean_difference": 0.851, "mean_absolute_difference_as_percent_of_the_mean_size": 9.6, "mean_absolute_difference_in_changes_between_members_as_percent_of_their_mean_size": 17.6}, "CCSD(T) against ωB97M-V": {"on_each_member's_sign": {"agree": 8, "disagree": 0}, "on_each_pair's_order": {"agree": 26, "disagree": 0, "too_close_to_tell": 2}, "mean_difference": 0.392, "mean_absolute_difference_as_percent_of_the_mean_size": 4.5, "mean_absolute_difference_in_changes_between_members_as_percent_of_their_mean_size": 13.3}}}, {"quantity": "the threshold at 0 K of dissociative attachment, with the electron on what remains, in eV", "methods_and_checks": ["A threshold is the least energy that an electron has to bring for the parts at rest, with no barrier or resonance calculated, and a negative one means that the step gives out energy. Single points in PySCF, in a triple-zeta basis with diffuse functions (quadruple zeta for CCSD(T)), on ωB97X-D3(BJ) structures, with a shared spin–orbit shift and, unless the value is vertical, zero-point energy. A member may never have been made. Each ion has the lowest form that any start reached. Other isomers weren't searched for, and may lie lower. Thresholds of attachment aren't checked against measurements."], "members": [{"member": "e⁻ + Mo(C6H6)(CO)2 → Mo(CO)2⁻ + C6H6 (L = C6H6, benzene)", "ωB97M-V": 1.87, "PBE0-D3(BJ)": 1.62, "r²SCAN-D4": 1.45, "B2GP-PLYP-D3(BJ)": 1.94}, {"member": "e⁻ + Mo(PhEt)(CO)2 → Mo(CO)2⁻ + PhEt (L = PhEt, ethylbenzene)", "ωB97M-V": 1.99, "PBE0-D3(BJ)": 1.73, "r²SCAN-D4": 1.55, "B2GP-PLYP-D3(BJ)": 2.08}, {"member": "e⁻ + Mo(cod)(CO)2 → Mo(CO)2⁻ + cod (L = cod, 1,5-cyclooctadiene)", "ωB97M-V": 1.76, "PBE0-D3(BJ)": 1.72, "r²SCAN-D4": 1.58, "B2GP-PLYP-D3(BJ)": 1.95}, {"member": "e⁻ + Mo(C4H6)(CO)2 → Mo(CO)2⁻ + 1,3-C4H6 (L = C4H6, butadiene)", "ωB97M-V": 1.88, "PBE0-D3(BJ)": 1.76, "r²SCAN-D4": 1.62, "B2GP-PLYP-D3(BJ)": 1.91, "CCSD(T)": 1.67}, {"member": "e⁻ + Mo(C2H4)(CO)2 → Mo(CO)2⁻ + C2H4 (L = C2H4, ethylene)", "ωB97M-V": 0.77, "PBE0-D3(BJ)": 0.72, "r²SCAN-D4": 0.6, "B2GP-PLYP-D3(BJ)": 0.75, "CCSD(T)": 0.52}, {"member": "e⁻ + Mo(CO)3 → Mo(CO)2⁻ + CO (L = CO, carbonyl)", "ωB97M-V": 1.28, "PBE0-D3(BJ)": 1.43, "r²SCAN-D4": 1.41, "B2GP-PLYP-D3(BJ)": 1.42, "CCSD(T)": 1.1}, {"member": "e⁻ + Mo(CO)2(NO) → Mo(CO)2⁻ + NO (L = NO, nitrosyl)", "note": "In the reference determinant of CCSD(T), Mo(CO)2(NO) is a mixture of spins (⟨S²⟩ is 0.92, against 0.75 for a pure doublet), which makes CCSD(T) and B2GP-PLYP-D3(BJ) less sure.", "ωB97M-V": 1.36, "PBE0-D3(BJ)": 1.56, "r²SCAN-D4": 1.79, "B2GP-PLYP-D3(BJ)": 1.23, "CCSD(T)": 1.39}, {"member": "e⁻ + Mo(CO)2(N2) → Mo(CO)2⁻ + N2 (L = N2, dinitrogen)", "ωB97M-V": 0.04, "PBE0-D3(BJ)": 0.11, "r²SCAN-D4": 0.12, "B2GP-PLYP-D3(BJ)": 0.12, "CCSD(T)": -0.2}, {"member": "e⁻ + Mo(CO)2(CNMe) → Mo(CO)2⁻ + CNMe (L = CNMe, methyl isocyanide)", "ωB97M-V": 1.21, "PBE0-D3(BJ)": 1.36, "r²SCAN-D4": 1.3, "B2GP-PLYP-D3(BJ)": 1.41, "CCSD(T)": 1.09}, {"member": "e⁻ + Mo(CO)2(PF3) → Mo(CO)2⁻ + PF3 (L = PF3, trifluorophosphine)", "ωB97M-V": 1.22, "PBE0-D3(BJ)": 1.22, "r²SCAN-D4": 1.14, "B2GP-PLYP-D3(BJ)": 1.34}, {"member": "e⁻ + Mo(CO)2(PH3) → Mo(CO)2⁻ + PH3 (L = PH3, phosphine)", "ωB97M-V": 0.67, "PBE0-D3(BJ)": 0.68, "r²SCAN-D4": 0.54, "B2GP-PLYP-D3(BJ)": 0.84, "CCSD(T)": 0.52}, {"member": "e⁻ + Mo(CO)2(PMe3) → Mo(CO)2⁻ + PMe3 (L = PMe3, trimethylphosphine)", "ωB97M-V": 1.2, "PBE0-D3(BJ)": 1.24, "r²SCAN-D4": 1.11, "B2GP-PLYP-D3(BJ)": 1.47}, {"member": "e⁻ + Mo(CO)2(NH3) → Mo(CO)2⁻ + NH3 (L = NH3, ammine)", "note": "The triplet of Mo(CO)2(NH3) lies too close to its singlet to be sure of its spin.", "ωB97M-V": 0.13, "PBE0-D3(BJ)": -0.04, "r²SCAN-D4": -0.18, "B2GP-PLYP-D3(BJ)": 0.11, "CCSD(T)": -0.08}], "agreement": {"margin": 0.05, "all methods": {"on_each_member's_sign": {"agree": 11, "disagree": 2}, "on_each_pair's_order": {"agree": 57, "disagree": 13, "too_close_to_tell": 8}}, "PBE0-D3(BJ) against ωB97M-V": {"on_each_member's_sign": {"agree": 11, "disagree": 0, "too_close_to_tell": 2}, "on_each_pair's_order": {"agree": 68, "disagree": 2, "too_close_to_tell": 8}, "mean_difference": -0.0208, "mean_absolute_difference_as_percent_of_the_mean_size": 9.8, "mean_absolute_difference_in_changes_between_members_as_percent_of_their_mean_size": 23.9}, "r²SCAN-D4 against ωB97M-V": {"on_each_member's_sign": {"agree": 11, "disagree": 1, "too_close_to_tell": 1}, "on_each_pair's_order": {"agree": 64, "disagree": 7, "too_close_to_tell": 7}, "mean_difference": -0.104, "mean_absolute_difference_as_percent_of_the_mean_size": 18.3, "mean_absolute_difference_in_changes_between_members_as_percent_of_their_mean_size": 38.0}, "B2GP-PLYP-D3(BJ) against ωB97M-V": {"on_each_member's_sign": {"agree": 12, "disagree": 0, "too_close_to_tell": 1}, "on_each_pair's_order": {"agree": 64, "disagree": 5, "too_close_to_tell": 9}, "mean_difference": 0.0915, "mean_absolute_difference_as_percent_of_the_mean_size": 9.9, "mean_absolute_difference_in_changes_between_members_as_percent_of_their_mean_size": 17.3}, "CCSD(T) against ωB97M-V": {"on_each_member's_sign": {"agree": 6, "disagree": 1, "too_close_to_tell": 1}, "on_each_pair's_order": {"agree": 26, "disagree": 0, "too_close_to_tell": 2}, "mean_difference": -0.166, "mean_absolute_difference_as_percent_of_the_mean_size": 18.9, "mean_absolute_difference_in_changes_between_members_as_percent_of_their_mean_size": 13.0}}}, {"quantity": "the threshold at 0 K of dissociative attachment, with the electron on what is lost, in eV", "methods_and_checks": ["A threshold is the least energy that an electron has to bring for the parts at rest, with no barrier or resonance calculated, and a negative one means that the step gives out energy. Single points in PySCF, in a triple-zeta basis with diffuse functions (quadruple zeta for CCSD(T)), on ωB97X-D3(BJ) structures, with a shared spin–orbit shift and, unless the value is vertical, zero-point energy. A member may never have been made. Each ion has the lowest form that any start reached. Other isomers weren't searched for, and may lie lower. Thresholds of attachment aren't checked against measurements."], "members": [{"member": "e⁻ + Mo(CO)2(NO) → Mo(CO)2 + NO⁻ (L = NO, nitrosyl)", "note": "ωB97M-V is 0.51 eV from CCSD(T) for this value, so the main value is unsure. In the reference determinant of CCSD(T), Mo(CO)2(NO) is a mixture of spins (⟨S²⟩ is 0.92, against 0.75 for a pure doublet), which makes CCSD(T) and B2GP-PLYP-D3(BJ) less sure. Its own record has more doubts.", "ωB97M-V": 2.34, "PBE0-D3(BJ)": 2.63, "r²SCAN-D4": 2.88, "B2GP-PLYP-D3(BJ)": 2.52, "CCSD(T)": 2.84}, {"member": "e⁻ + Mo(CO)2(CNMe) → Mo(CO)2 + CNMe⁻ (as loosely held pieces) (L = CNMe, methyl isocyanide)", "note": "CNMe⁻ has 1 stretched or broken N–C bond (3.40 Å). Without the long bond, its pieces are CN (Hirshfeld charge -0.92) and CH3 (Hirshfeld charge -0.08). So this value isn't comparable with an intact ion's. The singlet of Mo(CO)2 lies too close to its triplet to be sure of its spin.", "ωB97M-V": 2.53, "PBE0-D3(BJ)": 2.94, "r²SCAN-D4": 2.79, "B2GP-PLYP-D3(BJ)": 2.93, "CCSD(T)": 2.71}, {"member": "e⁻ + Mo(CO)2(PF3) → Mo(CO)2 + PF3⁻ (L = PF3, trifluorophosphine)", "note": "The singlet of Mo(CO)2 lies too close to its triplet to be sure of its spin.", "ωB97M-V": 2.68, "PBE0-D3(BJ)": 2.7, "r²SCAN-D4": 2.7, "B2GP-PLYP-D3(BJ)": 3.03}], "agreement": {"margin": 0.05, "all methods": {"on_each_member's_sign": {"agree": 3, "disagree": 0}, "on_each_pair's_order": {"agree": 0, "disagree": 3}}, "PBE0-D3(BJ) against ωB97M-V": {"on_each_member's_sign": {"agree": 3, "disagree": 0}, "on_each_pair's_order": {"agree": 2, "disagree": 1}, "mean_difference": 0.24, "mean_absolute_difference_as_percent_of_the_mean_size": 9.5, "mean_absolute_difference_in_changes_between_members_as_percent_of_their_mean_size": 114.7}, "r²SCAN-D4 against ωB97M-V": {"on_each_member's_sign": {"agree": 3, "disagree": 0}, "on_each_pair's_order": {"agree": 0, "disagree": 3}, "mean_difference": 0.273, "mean_absolute_difference_as_percent_of_the_mean_size": 10.9, "mean_absolute_difference_in_changes_between_members_as_percent_of_their_mean_size": 152.9}, "B2GP-PLYP-D3(BJ) against ωB97M-V": {"on_each_member's_sign": {"agree": 3, "disagree": 0}, "on_each_pair's_order": {"agree": 3, "disagree": 0}, "mean_difference": 0.31, "mean_absolute_difference_as_percent_of_the_mean_size": 12.3, "mean_absolute_difference_in_changes_between_members_as_percent_of_their_mean_size": 64.7}, "CCSD(T) against ωB97M-V": {"on_each_member's_sign": {"agree": 2, "disagree": 0}, "on_each_pair's_order": {"agree": 0, "disagree": 1}, "mean_difference": 0.34, "mean_absolute_difference_as_percent_of_the_mean_size": 14.0, "mean_absolute_difference_in_changes_between_members_as_percent_of_their_mean_size": 168.4}}}]}